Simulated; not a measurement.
{"formula": "Sr3Sc4O9", "space_group": "R3", "property": "point defect", "of": {"defect": "O vacancy", "site": ["O", "9b", 0.0127, 0.5733, 0.0294]}, "method": {"name": "r²SCAN supercell at one k-point, searched from several starting structures in PBEsol, corrected for its size, and set against HSE06's band edges", "program": "VASP 6.6.1, with our DFT code for the band edges and the permittivity, and pydefect 0.10.1 for the correction", "known_error": "Seven anion vacancies' levels were 0.6 eV from measured ones on average; formation energies were 0.5 eV off for Schottky and Frenkel pairs, nearly all in halides, and a like calculation of neutral oxygen vacancies was 0.8 eV off."}, "notes": ["Charges from +2 to −2 were calculated, in a supercell of 64 atoms whose images lie 10.2 Å apart. There, at one mean-value k-point, away from Γ, VASP relaxed twelve defect structures with PBEsol, and then, with r²SCAN, the best at each charge that the defect held. A relaxation stops, often at its first step in the second functional, once it is predicted to gain under 4 meV more in the first or 8 meV in the second, and that gain is counted. One that runs out of steps may have up to 50 meV left. The size correction (after Kumagai and Oba) uses a static permittivity of 18 to 59 by axis. Of two sites it is on the one that is lowest at a charge of +2, by 0.60 eV in PBEsol. Its other charges were started only there, and on another site its levels may differ.", "The remaining notes are on the crystal's structure and ground state.", "The gap in r²SCAN is typically 20 to 30% too narrow, by our tests."], "caution": "Some of these results are doubtful; see the notes after them.", "values": {"host_band_gap_eV": 5.07, "stable_charges": [2, 1, 0, -1], "transition_levels": [{"charges": "+2/+1", "above_valence_band_eV": 3.6, "below_conduction_band_eV": 1.47}, {"charges": "+1/0", "above_valence_band_eV": 4.05, "below_conduction_band_eV": 1.01}, {"charges": "0/-1", "above_valence_band_eV": 4.59, "below_conduction_band_eV": 0.48}], "formation_energy_with_fermi_level_at_valence_band_top_eV": {"+2": -7.12, "+1": -3.52, "0": 0.54, "-1": 5.12}, "formation_energy_with_fermi_level_in_mid_gap_eV": -2.05, "growth_for_these_energies": {"favours_the_defect": "most", "chemical_potentials_from_elements_at_0_K_eV": {"O": -5.95}, "in_equilibrium_with": ["the phases into which the crystal would decompose, in its place", "elemental Sr", "solid SrO from the Materials Project"]}, "opposite_growth": {"chemical_potentials_from_elements_at_0_K_eV": {"O": -1.1}, "in_equilibrium_with": ["the phases into which the crystal would decompose, in its place", "O₂ gas at 1000 K and 1 bar"], "adds_to_formation_energy_eV": 4.85}, "unpaired_electrons": {"+2": 0, "+1": 1, "0": 0, "-1": 1}, "capture_of_a_carrier": {"charge_before": 1, "captures": "hole", "zero_phonon_line_eV": 3.6, "relaxation_energy_eV": 1.26, "mean_phonon_energy_meV": 49, "huang_rhys_factor": 26.0, "classical_barrier_to_nonradiative_capture_eV": 1.08, "emission_peak_if_radiative_eV": 2.33, "emission_width_at_300_K_eV": 0.68}}, "structure": {"cell": {"a": 5.671, "c": 23.6}, "sites": [["Sr", "3a", 0, 0, 0], ["Sr", "3a", 0, 0, 0.1686], ["Sr", "3a", 0, 0, 0.5774], ["Sc", "3a", 0, 0, 0.3029], ["Sc", "3a", 0, 0, 0.4276], ["Sc", "3a", 0, 0, 0.7415], ["Sc", "3a", 0, 0, 0.8669], ["O", "9b", 0.0127, 0.5733, 0.0294], ["O", "9b", 0.1068, 0.3347, 0.9182], ["O", "9b", 0.1151, 0.7735, 0.4763]], "relaxed_in": "r²SCAN", "starting_structure": "a calculated one from the Alexandria database"}, "ground_state": {"method": "r²SCAN", "program": "our DFT code", "energy_above_hull_meV_per_atom": 39, "magnetic_order": "none"}, "notes_on_the_results": {"notes": ["The perfect crystal gains by a distortion that a defect or a carrier set off in another calculation, so it is probably unstable at 0 K, and these numbers are for the undistorted form.", "Aligned by the mean electrostatic potential, HSE06's valence-band top lies 0.70 eV below r²SCAN's, and its conduction-band bottom 0.27 eV above r²SCAN's, whose gap is 4.09 eV with the supercell's settings. Unless it is said below, a deep level stays put while those edges move, so its depth changes by that edge's shift.", "At a charge of +2, its 3 nearest Sc (at first 2.05 to 2.23 Å away) move about 0.2 Å outwards. At a charge of +1, with one unpaired electron and 40% of the atoms' spin on one Sc, its 3 nearest Sc (at first 2.05 to 2.23 Å away) move about 0.1 Å outwards. At a charge of 0, its 3 nearest Sc (at first 2.05 to 2.23 Å away) move about 0.05 Å outwards. At a charge of −1, with one unpaired electron and 30% of the atoms' spin on two Sr, its 3 nearest Sc (at first 2.05 to 2.23 Å away) move about 0.05 Å outwards.", "These energies put the crystal 39 meV per atom above its competing phases of other formulas, so it is taken as level with them, which narrows the chemical potentials' range or fixes them.", "At a charge of +1 the defect can capture a hole from the valence-band top, which frees 3.60 eV. The atoms then move, by 3.9 amu^½ Å in mass-weighted distance, and give 1.26 eV to phonons, so the emission peaks at 2.33 eV. Of that relaxation, 0.43 eV is the correction for the cell's size, mostly for the ions' polarisation beyond it. The motion and its forces are only those within the cell. By the forces that set off that motion, the phonons' mean energy is 49 meV, and so the Huang–Rhys factor is 26. That makes the band 0.58 eV wide at half its height in the cold, and 0.68 eV at 300 K. The two states' parabolas cross 1.1 eV up, which is the classical barrier to capture without light. Any error in HSE06's gap passes into these energies. Stiff modes rule the phonons' mean energy, so the Huang–Rhys factor is a lower bound. In our tests in GaN, this method's emission peaks were 0.15 to 0.9 eV too low.", "It didn't settle on every site, so a lower one may have been missed.", "O₂ is taken as no richer than at 1000 K and 1 bar, and all else is at 0 K. With the Fermi level less than 3.56 eV above the valence-band top its energy is below zero, so it would form until it had pushed the Fermi level back.", "HSE06 often makes so wide a gap too narrow, by a few tenths of an eV or, in the widest, by over 2 eV, so levels may lie further from one edge or both than is given, and one just inside the true gap may be missed. The edges' error also passes into the formation energies of charged states, and of those with a shallow or localised carrier."]}, "run_times": {"this_property": ["Our DFT code, r²SCAN single point (16 atoms, 49 k-points): 8 s on 4 vCPUs (Intel Xeon 6975P-C).", "Our DFT code, HSE06 single point with band energies (16 atoms, 25 k-points, bands at 4 k-points): 57 s on 16 vCPUs (AMD EPYC).", "Our DFT code, r²SCAN single point with band energies (16 atoms, 81 k-points, bands at 4 k-points): 14 s on 4 vCPUs (Intel Xeon 6975P-C).", "Our DFT code, r²SCAN DFPT Γ-point phonons, permittivity and Born charges with their ground state (16 atoms, 49 k-points, further k-points of its own for the field's response): 30 s on 16 vCPUs (AMD EPYC).", "pydefect, finite-size charge corrections, 15 runs: 2 to 4 s each on 4 vCPUs (AMD EPYC), summing to 40 s.", "Its runs, timed or not, include those on the perfect crystal, and any on an element, but not those behind its hull of competing phases."]}}